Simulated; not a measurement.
{"formula": "RbClO2", "space_group": "Cmcm", "property": "elastic stiffness", "method": {"name": "r²SCAN, from the stresses under strains of about 1% with the atoms relaxed, at 0 K", "program": "dft", "known_error": "In our tests of r²SCAN on semiconductors and insulators without moments, the bulk modulus was typically 6% from the measured one (167 crystals), and the shear modulus 4%, mostly too high (57)."}, "notes": ["The constants are the independent ones, in Voigt's notation, with x along a and y in the plane of a and b.", "The first three moduli are a polycrystal's, as Hill's means of Reuss's and Voigt's bounds, and they give the sound speeds and the Debye temperature. The hydrostatic bulk modulus is a single crystal's, in the limit of zero pressure. The minimum conductivity is Cahill's estimate of what vibrations alone would carry in the same solid fully disordered, at high temperature, and isn't the crystal's.", "An elastically stable crystal can still have unstable vibrations.", "The remaining notes are on the crystal's structure and ground state.", "The gap in r²SCAN is typically 20 to 30% too narrow, by our tests."], "values": {"bulk_modulus_GPa": 20.4, "shear_modulus_GPa": 8.5, "young_modulus_GPa": 22.5, "poisson_ratio": 0.32, "elastically_stable": true, "elastic_constants_GPa": {"C11": 40.4, "C12": 18.7, "C13": 19.9, "C22": 28.1, "C23": 7.3, "C33": 34.9, "C44": 8.1, "C55": 5.7, "C66": 12.3}, "density_g_per_cm3": 3.17, "hydrostatic_bulk_modulus_GPa": 19.1, "bulk_modulus_bounds_GPa": [19.1, 21.7], "shear_modulus_bounds_GPa": [8.0, 9.1], "universal_anisotropy_index": 0.78, "bulk_over_shear_modulus": 2.39, "young_moduli_along_x_y_z_GPa": [21.1, 19.3, 24.9], "linear_compressibilities_along_x_y_z_per_TPa": [-0.13, 29.8, 22.5], "longitudinal_sound_speed_km_per_s": 3.17, "transverse_sound_speed_km_per_s": 1.64, "mean_sound_speed_km_per_s": 1.84, "debye_temperature_K": 201, "minimum_lattice_thermal_conductivity_W_per_m_K": 0.49}, "structure": {"cell": {"a": 6.351, "b": 6.46, "c": 7.811}, "sites": [["Rb", "4a", 0, 0, 0], ["Cl", "4c", 0, 0.4664, 0.25], ["O", "8g", 0.2011, 0.3242, 0.25]], "relaxed_in": "r²SCAN", "starting_structure": "a calculated one from the Materials Project"}, "ground_state": {"method": "r²SCAN", "program": "dft", "energy_above_hull_meV_per_atom": 357, "magnetic_order": "none"}, "run_times": {"this_property": ["r²SCAN relaxation in a fixed cell for the elastic constants, 6 runs (8 atoms, 144 k-points): from 5 s to 13 s (both of those: 4 steps) on 16 vCPUs, summing to 63 s.", "r²SCAN relaxation in a fixed cell for the elastic constants (8 atoms, 144 k-points, 1 step): 11 s on 4 vCPUs (Intel Xeon).", "Together these used 18 vCPU-minutes."]}}